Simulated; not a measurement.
{"formula": "C28H22CuF12N8OP2", "space_group": "C2", "property": "relaxed structure and formation energy", "method": {"name": "r²SCAN+rVV10", "program": "dft", "known_error": "On molecular and organic crystals with hydrogen in our tests, none with a Hubbard U, it put 14 formation energies 0.1 eV per atom below their measured enthalpies, and made volumes 5% too small, on average. Its competing phases and elements may have used any of our builds. Put on one zero, their energies agreed within 0.13 meV per atom in nine of ten, but about one magnetic run in fifty ended in another state."}, "notes": ["The hull is built from a list of measured and predicted phases of these elements, in the same method. Most of those were relaxed by a learned potential and then loosely by DFT, which in a few left the potential's cell as it was.", "In our tests the cohesive energies of 22 transition metals missed by 0.4 eV per atom on average, and a compound carries its elements' errors in proportion.", "The formation energy leaves out zero-point energy, which matters with so much hydrogen.", "The cohesive energy is relative to free atoms, and not to free molecules.", "An organic compound can lie far above the hull and still keep, since its bonds change only over high barriers.", "The groups are judged by their atoms' distances, and leave out bonds to metals.", "A label such as C1 counts that element's sites, in the structure's order.", "Our list of phases has no other structure of this formula, so none was compared.", "r²SCAN binds monovalent Cu in oxides too weakly against divalent Cu and the metal, by about 0.1 eV for each Cu atom in our test against measurement. So it makes Cu₂O unstable against CuO and Cu, though the real one is stable.", "Without a U, the gap in r²SCAN+rVV10 of a compound with moments on an open d shell can be several times too narrow.", "r²SCAN+rVV10 can choose the wrong magnetic order, or give one to a crystal that really has none."], "caution": "Some of these results are doubtful; see the notes after them.", "values": {"formation_energy_eV_per_atom": -0.569, "energy_above_hull_meV_per_atom": 230, "cohesive_energy_eV_per_atom": 5.03, "band_gap_eV": 1.67, "gap_is_direct": false, "least_direct_gap_eV": 2.08, "density_g_per_cm3": 1.89, "volume_Å3_per_atom": 9.95, "magnetic_order": "ferromagnetic", "kind_of_order_is_decided_in_this_method": false, "net_moment_μB_per_formula_unit": 1.0, "covalent_groups_of_non_metals_per_formula_unit": {"C14H10N4": 2, "PF6": 2, "H2O": 1}, "dimensions_of_bonding": 0, "is_polar": true, "nearest_neighbours_Å": {"O–H": 0.97, "C–H": 1.08, "N–N": 1.31, "C–N": 1.33, "P–F": 1.61, "Cu–N": 1.97}, "neighbours": {"Cu": "4 N (2 at 1.97 and 2 at 1.99 Å) and 1 O at 2.18 Å [CuN₄O trigonal bipyramid]", "C1 and C14": "1 H at 1.08 to 1.09 Å, 1 N at 1.33 Å and 1 C at 1.39 Å (N–C–C 122 to 124°)", "C2, C3, C4, C7, C10, C11, C12 and C13": "1 H at 1.08 Å and 2 C at 1.37 to 1.40 Å (C–C–C 118 to 119°)", "C5, C6, C8 and C9": "1 N at 1.34 to 1.35 Å and 2 C at 1.39 to 1.47 Å", "P": "6 F (3 at 1.61, 2 at 1.62 and 1 at 1.63 Å)", "O": "2 H at 0.97 Å (109° apart) and 1 Cu at 2.18 Å", "N1": "2 C at 1.33 and 1.35 Å (120° apart) and 1 Cu at 1.99 Å", "N2": "1 N at 1.31 Å, 1 C at 1.34 Å (N–N–C 123°) and 1 Cu at 1.97 Å", "N3": "1 N at 1.31 Å and 1 C at 1.34 Å (N–N–C 119°)", "N4": "2 C at 1.33 and 1.34 Å (118° apart)", "H1, H3, H4, H5, H6, H7, H8, H9, H10 and H11": "1 C at 1.08 to 1.09 Å", "H2": "1 O at 0.97 Å, facing 1 F at 1.85 Å (O–H···F 154°)", "F1, F2, F3, F4, F5 and F6": "1 P at 1.61 to 1.63 Å"}, "lowest_mixture_of_other_formulas": [{"formula": "C", "share_of_atoms": 0.378}, {"formula": "NH4F", "space_group": "P-43m", "share_of_atoms": 0.293, "formation_energy_eV_per_atom": -0.962, "structure_is_from": "our own calculations"}, {"formula": "PNH3F5", "space_group": "P2_1/c", "share_of_atoms": 0.218, "formation_energy_eV_per_atom": -1.989, "structure_is_from": "the Materials Project"}, {"formula": "(NH4)2PO3F", "space_group": "P2_1/c", "share_of_atoms": 0.068, "formation_energy_eV_per_atom": -1.196}, {"formula": "N2", "space_group": "P4_2/mnm", "share_of_atoms": 0.027, "formation_energy_eV_per_atom": -0.047, "structure_is_from": "the Materials Project"}, {"formula": "Cu", "share_of_atoms": 0.013}, {"formula": "PN2H", "space_group": "P2_12_12_1", "share_of_atoms": 0.003, "formation_energy_eV_per_atom": -0.521, "structure_is_from": "the Materials Project"}], "energy_above_that_mixture_meV_per_atom": 230}, "structure": {"cell": {"a": 21.216, "b": 8.016, "c": 8.678, "beta": 93.83}, "sites": [["Cu", "2a", 0, -0.0031, 0], ["C", "4c", 0.0316, 0.1722, 0.2978], ["C", "4c", 0.0721, 0.2574, 0.4023], ["C", "4c", 0.0968, 0.785, 0.4792], ["C", "4c", 0.1034, 0.7127, 0.3361], ["C", "4c", 0.1153, 0.0857, 0.1591], ["C", "4c", 0.1323, 0.0128, 0.0131], ["C", "4c", 0.1367, 0.2488, 0.3866], ["C", "4c", 0.1468, 0.8969, 0.7265], ["C", "4c", 0.1511, 0.8301, 0.5692], ["C", "4c", 0.1639, 0.6894, 0.2876], ["C", "4c", 0.1589, 0.159, 0.2649], ["C", "4c", 0.1936, 0.9862, 0.9703], ["C", "4c", 0.201, 0.9275, 0.8242], ["C", "4c", 0.2151, 0.7418, 0.384], ["P", "4c", 0.1229, 0.4392, 0.8414], ["O", "2a", 0, 0.7253, 0], ["N", "4c", 0.0528, 0.0894, 0.1785], ["N", "4c", 0.083, 0.9792, 0.9131], ["N", "4c", 0.0889, 0.9225, 0.7736], ["N", "4c", 0.2095, 0.8104, 0.5221], ["H", "4c", 0.019, 0.1708, 0.6934], ["H", "4c", 0.0345, 0.6553, 0.9722], ["H", "4c", 0.0511, 0.8037, 0.5242], ["H", "4c", 0.0538, 0.3304, 0.4941], ["H", "4c", 0.0621, 0.6756, 0.2638], ["H", "4c", 0.1712, 0.6328, 0.177], ["H", "4c", 0.1696, 0.314, 0.466], ["H", "4c", 0.2091, 0.1506, 0.2508], ["H", "4c", 0.234, 0.0106, 0.05], ["H", "4c", 0.2471, 0.9046, 0.7826], ["H", "4c", 0.2371, 0.2278, 0.6522], ["F", "4c", 0.0659, 0.3625, 0.9332], ["F", "4c", 0.0724, 0.5132, 0.7121], ["F", "4c", 0.1183, 0.6115, 0.9408], ["F", "4c", 0.1279, 0.2691, 0.7438], ["F", "4c", 0.1733, 0.3675, 0.9732], ["F", "4c", 0.1803, 0.5187, 0.7525]], "relaxed_in": "r²SCAN+rVV10", "before_relaxation": {"source": "a measured one from the Crystallography Open Database", "space_group": "C2", "cell": {"a": 21.312, "b": 8.291, "c": 8.932, "beta": 93.43}, "sites": [["Cu", "2a", 0, 0, 0], ["C", "4c", 0.0342, 0.1616, 0.2953], ["C", "4c", 0.0753, 0.2375, 0.3995], ["C", "4c", 0.0942, 0.785, 0.4889], ["C", "4c", 0.0998, 0.7162, 0.3488], ["C", "4c", 0.1159, 0.082, 0.1526], ["C", "4c", 0.1318, 0.0132, 0.0069], ["C", "4c", 0.1389, 0.2291, 0.3798], ["C", "4c", 0.1447, 0.8975, 0.7268], ["C", "4c", 0.148, 0.8305, 0.573], ["C", "4c", 0.159, 0.6954, 0.2968], ["C", "4c", 0.1601, 0.1485, 0.2556], ["C", "4c", 0.1924, 0.9865, 0.9623], ["C", "4c", 0.1989, 0.9275, 0.82], ["C", "4c", 0.2098, 0.7466, 0.3878], ["P", "4c", 0.1235, 0.4393, 0.8433], ["O", "2a", 0, 0.7335, 0], ["N", "4c", 0.0541, 0.0857, 0.1744], ["N", "4c", 0.0824, 0.9816, 0.9119], ["N", "4c", 0.0875, 0.9245, 0.7738], ["N", "4c", 0.2055, 0.8132, 0.5239], ["H", "4c", 0.0091, 0.1635, 0.6898], ["H", "4c", 0.0314, 0.6732, 0.978], ["H", "4c", 0.0543, 0.8005, 0.5263], ["H", "4c", 0.0601, 0.2932, 0.4815], ["H", "4c", 0.0639, 0.6841, 0.2901], ["H", "4c", 0.1645, 0.6482, 0.2028], ["H", "4c", 0.1678, 0.2774, 0.4498], ["H", "4c", 0.2034, 0.1393, 0.2417], ["H", "4c", 0.2278, 0.0081, 0.0272], ["H", "4c", 0.239, 0.9074, 0.7856], ["H", "4c", 0.2499, 0.2339, 0.6479], ["F", "4c", 0.0682, 0.3611, 0.9322], ["F", "4c", 0.0734, 0.5098, 0.7213], ["F", "4c", 0.1178, 0.6018, 0.9394], ["F", "4c", 0.1276, 0.2773, 0.7472], ["F", "4c", 0.1726, 0.3689, 0.9679], ["F", "4c", 0.179, 0.5168, 0.7569]]}}, "measured": ["Measured at 223 K: a = 21.312 Å, b = 8.291 Å, c = 8.932 Å and β = 93.43° (Constable et al., Dalton transactions, 2010; COD 7024983). The relaxed volume is 6.5% smaller. In the measured cell, the relaxed fractional coordinates put every atom but H within 0.17 Å of its measured place, and every H within 0.35 Å. A measured place of H is often rough, above all where it was found with X-rays, which hardly see H and put it too near the atom that it is bonded to."], "notes_on_the_results": {"notes": ["DFT reaches this structure both by itself and after a learned potential has taken the relaxation's first steps. No distortion of lower symmetry was looked for, except any that an order of spins or orbitals brings, so the crystal may be unstable against one.", "Its volume ends 7% smaller than in the measured structure from which it began. The calculation leaves out thermal and zero-point expansion.", "The strongest bonds, judged by their lengths, form separate CuC₂₈ON₈H₂₂ and PF₆ groups, and the shortest contact between those is H–F at 1.85 Å. Between atoms other than H it is O–F at 2.75 Å.", "The formation energy is relative to fcc Cu, graphite, black P (measured enthalpies usually start from red P or else from white P, which lies higher), O₂ molecules, N₂ molecules, H₂ molecules and F₂ molecules.", "The NH₄F in the mixture lies 11 meV per atom below a measured form, which is in space group P6_3mc (COD 2107259).", "The magnetic order is undecided, since the lowest states are too close to rank with confidence. The spins lie 8.0 Å or more apart and hardly couple, so they would be paramagnetic at all but the lowest temperatures.", "The band gap runs from the top of the valence bands at the zone-boundary point k = (1, 0, −0.5) in the majority spin to the bottom of the conduction bands at Γ in the other. The least direct gap within one spin lies at a point near k = (0, 0.55, 0.5). Here k is in the reciprocal axes of the conventional cell."]}, "run_times": {"relaxation_and_ground_state": ["The learned potential PET-MAD, first guess at the structure, which DFT may not use (74 atoms): 53 s on 4 vCPUs (AMD EPYC).", "r²SCAN+rVV10 single point, 13 runs: from 15 s (74 atoms, 15 k-points, spin-polarised, light settings) to 2.0 min (148 atoms, 18 k-points, spin-polarised, light settings) on 16 vCPUs, summing to 8.8 min.", "r²SCAN+rVV10 relaxation, 4 runs (spin-polarised): from 74 s (74 atoms, 60 k-points, 2 steps) to 2.5 min (74 atoms, 15 k-points, 12 steps) on 16 vCPUs (Intel Xeon), summing to 7.4 min.", "r²SCAN+rVV10 single point with band energies, 2 runs (74 atoms, 60 k-points, spin-polarised): 2.4 min (bands at 35 k-points) and 4.3 min (bands at 44 k-points) on 16 vCPUs (Intel Xeon).", "Together these used 6.2 vCPU-hours."]}}